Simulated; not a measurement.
{"formula": "Mg2Cu3Ga", "space_group": "P6_3/mmc", "property": "relaxed structure and formation energy", "method": {"name": "r²SCAN", "program": "dft", "known_error": "On alloys and other crystals with few anions or none in our tests, it missed measured formation enthalpies by 0.05 eV per atom and volumes by 1.5% on average. Its competing phases and elements may have used any of our builds. Put on one zero, their energies agreed within 0.13 meV per atom in nine of ten, but about one magnetic run in fifty ended in another state."}, "notes": ["A learned potential took the relaxation's first steps, and DFT finished it. No distortion of lower symmetry was looked for, except any that an order of spins or orbitals brings, so the crystal may be unstable against one.", "The hull is built from a list of measured and predicted phases of these elements, in the same method. Most of those were relaxed by a learned potential and then loosely by DFT, which in a few left the potential's cell as it was.", "In our tests the cohesive energies of 22 transition metals missed by 0.4 eV per atom on average, and a compound carries its elements' errors in proportion.", "The states at the Fermi level are averaged over about 0.1 eV.", "The formation energy is relative to hcp Mg, fcc Cu and α-Ga.", "Our list of phases has no other structure of this formula, so none was compared."], "structure": {"cell": {"a": 5.038, "c": 7.916}, "sites": [["Mg", "4f", "1/3", "2/3", 0.0621], ["Cu", "6h", 0.829, 0.658, 0.25], ["Ga", "2a", 0, 0, 0]], "relaxed_in": "r²SCAN", "before_relaxation": {"source": "a calculated one from the Alexandria database", "space_group": "P6_3/mmc", "cell": {"a": 5.055, "c": 8.128}, "sites": [["Mg", "4f", "1/3", "2/3", 0.0629], ["Cu", "6h", 0.8298, 0.6596, 0.25], ["Ga", "2a", 0, 0, 0]]}}, "values": {"formation_energy_eV_per_atom": -0.238, "energy_above_hull_meV_per_atom": 0, "cohesive_energy_eV_per_atom": 3.23, "band_gap_eV": 0.0, "states_at_fermi_level_per_eV_per_atom": 0.25, "unenhanced_sommerfeld_coefficient_mJ_per_K2_per_mol_of_atoms": 0.59, "density_g_per_cm3": 5.9, "volume_Å3_per_atom": 14.5, "magnetic_order": "none", "dimensions_of_bonding": 3, "is_polar": false, "nearest_neighbours_Å": {"Cu–Cu": 2.45, "Cu–Ga": 2.48, "Mg–Cu": 2.85}, "neighbours": {"Mg": "9 Cu (3 at 2.85 and 6 at 2.93 Å), 3 Ga at 2.95 Å and 4 Mg (1 at 2.97 and 3 at 3.07 Å)", "Cu": "4 Cu (2 at 2.45 and 2 at 2.59 Å), 2 Ga at 2.48 Å and 6 Mg (2 at 2.85 and 4 at 2.93 Å) [icosahedron]", "Ga": "6 Cu at 2.48 Å and 6 Mg at 2.95 Å [icosahedron]"}, "shortest_distances_of_other_pairs_Å": {"Ga–Ga": 3.96}, "lowest_mixture_of_other_formulas": [{"formula": "MgCu2", "space_group": "Fd-3m", "share_of_atoms": 0.5, "formation_energy_eV_per_atom": -0.126, "structure_is_from": "the Materials Project"}, {"formula": "MgCuGa", "space_group": "Cmcm", "share_of_atoms": 0.5, "formation_energy_eV_per_atom": -0.224, "structure_is_from": "our own calculations"}], "energy_above_that_mixture_meV_per_atom": -63}, "notes_on_the_results": {"notes": ["The relaxed crystal is itself among the listed phases, one from Alexandria.", "No lower state came from starting with parallel spins."]}, "run_times": {"relaxation_and_ground_state": ["The learned potential PET-MAD, first guess at the structure, which DFT may not use (12 atoms): 14 s on 4 vCPUs (AMD EPYC).", "r²SCAN single point, 5 runs (12 atoms): from 5 s (75 k-points, spin-polarised) to 26 s (245 k-points, spin-polarised, light settings) on 4 vCPUs, summing to 63 s.", "r²SCAN relaxation, 2 runs (12 atoms): 15 s (320 k-points, 7 steps) and 26 s (700 k-points, 4 steps) on 16 vCPUs (Intel Xeon).", "r²SCAN single point with band energies (12 atoms, 320 k-points, bands at 129 k-points): 16 s on 16 vCPUs (Intel Xeon).", "Together these used 20 vCPU-minutes."]}}